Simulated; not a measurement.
{"formula": "Ti2AlN", "space_group": "P6_3/mmc", "property": "barrier to an atom's migration", "of": {"atom": "N", "mechanism": "vacancy", "path": "the easiest"}, "method": {"name": "r²SCAN in a supercell, on paths from nudged elastic bands in the learned potential PET-MAD", "program": "The DFT code, with UPET 0.3.1 and ASE 3.30 for the paths"}, "notes": ["The barrier is the least energy, above the lowest form of one isolated vacancy, at which the hops that were found join into an endless path. The energy to make the vacancy, its binding to other defects, and zero-point motion are left out.", "The supercell has 72 atoms and repeats every 8.9 Å, with the crystal's lattice held. The vacancy is neutral, since the crystal is a metal.", "The potential's own values and the size corrections come from structures that the learned potential PET-MAD relaxed and DFT didn't. The potential was trained on r²SCAN.", "Each energy has its own size correction, for the strain between the defect and its periodic copies, which the potential finds in a cell of 288 atoms.", "The search follows a limited number of forms and hops, and can miss a lower path.", "Fixed settings of the search for hops, unless a run says otherwise: BFGS relaxes the defect's forms to 0.015 eV/Å or for 150 steps, whichever comes first. A band starts with 5 to 9 images between its ends, and has springs of 1 eV/Å² and the improved tangent. FIRE moves it to 0.3 eV/Å or for 25 steps, and then, with its top image climbing and looser limits for the others, to 0.04 eV/Å or for 80 steps. A band that passes a resting place is split there. A top image that hasn't settled is then moved on its own, by BFGS. A hop is given up if its ends relax to other places, if over 0.12 eV/Å is left on its top image, or if an atom jumps over 2.2 Å between images. In a larger cell BFGS relaxes each form and saddle to 0.01 eV/Å or for 110 steps, with a saddle kept from moving along its band. Any band still running 120 minutes into the search is stopped, and so is any relaxation at 180 minutes.", "Fixed settings of DFT's correction of a hop: it takes up to 10 quasi-Newton steps, which start from the potential's force constants and move no atom over 0.2 Å. They end once the next is predicted to change the energy by under 0.02 eV, or 0.06 after the last that is allowed, and that change is added. A saddle whose first forces reach 0.15 eV/Å (rms) is also tested by a step off it."], "caution": "Some of these results are doubtful; see the notes after them.", "values": {"barrier_eV": 3.62, "path_crosses_the_crystal": "in the ab plane", "hops_calculated_in_DFT": [{"between": "two N sites", "length_Å": 2.98, "direction": "along a", "saddle_above_the_lowest_form_eV": 3.62}], "neighbours_of_the_moving_atom": {"at_the_limiting_saddle": "2 Ti at 1.87 Å, 4 more Ti at 2.23 to 2.45 Å and 2 N at 2.64 Å", "nearest_other_atom_there": "Ti at 3.19 Å", "nearest_Ti_there_had_they_not_moved": "1.47 Å", "nearest_Ti_when_it_is_on_its_lattice_site": "6 at 2.08 Å"}, "size_correction_in_the_barrier_eV": -0.02, "by_the_learned_potential_alone": {"barrier_eV": 3.27, "energies_along_the_limiting_hop_without_size_correction_eV": [0.0, 0.38, 2.23, 3.29, 3.14, 3.28, 2.18, 0.38, 0.0], "limiting_hop_bows_by_Å": 0.0}}, "structure": {"cell": {"a": 2.977, "c": 13.607}, "sites": [["Ti", "4f", "1/3", "2/3", 0.5857], ["Al", "2c", "1/3", "2/3", 0.25], ["N", "2a", 0, 0, 0]], "relaxed_in": "r²SCAN", "starting_structure": "a calculated one from the Materials Project"}, "ground_state": {"method": "r²SCAN", "program": "dft", "energy_above_hull_meV_per_atom": 0, "magnetic_order": "none"}, "notes_on_the_results": {"notes": ["For the vacancy, DFT's energy is that of a structure which the potential relaxed and DFT didn't, since DFT's forces on it were already small.", "In the potential, and before any correction for the cell's size, the limiting hop has a resting place on the way, 0.15 eV below the saddle.", "On the potential's vacancy and saddle, r²SCAN found forces of 0.12 eV/Å (rms). Relaxing the saddle in r²SCAN moved atoms by up to 0.12 Å. That took 1 step for the saddle.", "No barrier is given for all three directions, since N's sites don't join up in all three directions by hops of up to 6.3 Å, the longest that the search follows.", "The potential's own barrier is rough, as any over 3 eV is, since a potential learns few cells that are so squeezed.", "In the supercell the potential has 3.29 eV for the saddle that limits its own easiest path, and on the same structures, with no atom moved, a second potential, PET-OMat, has 3.14 eV."]}, "run_times": {"this_property": ["The learned potential PET-MAD, relaxations and nudged elastic bands for a vacancy's hops (71 atoms, at least 1 path, minima and saddles relaxed again with 287 atoms): 2.4 min on 16 vCPUs (AMD EPYC).", "The learned potential PET-MAD, finite-difference Hessian to precondition DFT's steps, 2 runs (71 atoms): 60 to 69 s each on 4 vCPUs (AMD EPYC).", "r²SCAN single point, 4 runs (71 atoms, 75 k-points): 49 s to 4.5 min each on 16 vCPUs, summing to 11 min.", "Together these used 3.6 vCPU-hours."]}}